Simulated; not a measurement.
{"formula": "BaIrO3", "space_group": "Pm-3m", "property": "sound speeds, the Debye temperature, and rough estimates of the thermal conductivity", "method": {"name": "Christoffel's equation for sound, starting from the crystal as relaxed in SCAN", "program": "VASP 6.6.1", "in_general": "The elastic constants, from strained cells in the ground state's own method, give the speeds and the Debye temperature. Cahill's model gives the conductivity of a glass, and Slack's formula a rough one for the crystal, with no scattering calculated and the anharmonicity guessed from Poisson's ratio. In our test on 51 measured crystals, with r²SCAN's elastic constants, Slack's was typically off by a factor of 2.6, either way. The ground state's own program gives the stresses. Our own scripts fit the elastic constants to them, and apply the published formulas.", "caveats": ["The ground state's runs didn't search the filling of the open d or f shell, so a state of lower energy, perhaps with a gap, may have been missed."]}, "caution": "Some of these results are doubtful; see the notes after them.", "structure": {"cell": {"a": 4.018}, "sites": [["Ba", "1a", 0, 0, 0], ["Ir", "1b", 0.5, 0.5, 0.5], ["O", "3c", 0, 0.5, 0.5]], "relaxed_in": "SCAN", "starting_structure": "a calculated one from the Materials Project"}, "values": {"longitudinal_sound_speed_of_a_polycrystal_in_km/s": null, "shear_sound_speed_of_a_polycrystal_in_km/s": null, "Debye_mean_of_the_sound_speeds_in_km/s": null, "highest_sound_speed_in_any_direction_in_km/s": null, "lowest_sound_speed_in_any_direction_in_km/s": null, "acoustic_impedance_of_a_polycrystal_in_MRayl": null, "Debye_temperature_from_the_elastic_constants_in_K": null, "least_lattice_thermal_conductivity_at_300_K_by_Cahill's_model_in_W/(m_K)": null, "lattice_thermal_conductivity_at_300_K_by_Slack's_formula_in_W/(m_K)": null}, "notes_on_the_results": {"notes": ["Sound, from the elastic constants by VASP's SCAN: not settled. A strained cell lies 0.5 meV per atom lower than it would if its stress were linear in the strain, so the stresses give no reliable elastic constants. That can happen where a strain lets an open shell's orbitals or spins settle into another state, or where the crystal is near an instability."]}, "run_times": {"this_calculation": ["The learned potential PET-OMat, finite-difference Hessian to precondition DFT's relaxation, 6 runs (10 atoms): 1 s each on 4 vCPUs (AMD EPYC), summing to 6 s.", "VASP, SCAN relaxation in a fixed cell for the elastic constants, 5 runs (10 atoms, 1,372 k-points, spin-polarised, 1 step): 6.9 to 16 min each on 32 vCPUs, summing to 53 min.", "VASP, SCAN relaxation in a fixed cell for the elastic constants (10 atoms, 1,372 k-points, spin-polarised, 1 step): 16 min on 16 vCPUs (Intel Xeon).", "Together these used 32 vCPU-hours."]}}